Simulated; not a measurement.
{"formula": "ZnCo2O4", "space_group": "Fd-3m", "property": "the optical frequencies, with the atoms that move in each", "method": {"name": "lattice dynamics at Γ, starting from the crystal as relaxed in LDA", "program": "our DFT code", "run_in": "LDA", "as_run": ["Our DFT code calculated the vibrations at Γ by perturbation theory in LDA, for the relaxed crystal."], "in_general": "The harmonic frequencies at the zone centre of the primitive cell are calculated in the ground state's own method and magnetic order, for a metal or an insulator. They leave out the longitudinal shift, anharmonicity and the rest of the zone, so they can't show that a crystal is stable. Against 15 or more crystals' measurements, r²SCAN's and HSE06's highest frequency was typically 2 or 3% off, more if soft. Our DFT code gives the force constants, or VASP the forces on displaced atoms, from which our own scripts take them. The scripts impose the crystal's symmetry and the acoustic sum rule, and find the modes."}, "notes": ["Our DFT code calculated the vibrations at Γ by perturbation theory in LDA, for the relaxed crystal."], "structure": {"origin_choice": 2, "cell": {"a": 7.95}, "sites": [["Zn", "8a", 0.125, 0.125, 0.125], ["Co", "16d", 0.5, 0.5, 0.5], ["O", "32e", 0.2646, 0.2646, 0.2646]], "relaxed_in": "LDA", "starting_structure": "a calculated one from the Materials Project"}, "values": {"lowest_optical_vibration_at_Γ_in_cm⁻¹": 183, "highest_vibration_at_Γ_without_the_longitudinal_shift_in_cm⁻¹": 720}, "notes_on_the_results": {"notes": ["Optical vibrations at Γ in cm⁻¹, each with the element that has the largest share of its kinetic energy: 183 (×3, 94% Zn), 207 (×3, 64% Zn), 242 (×3, 75% Co), 385 (×2, 93% Co), 395 (×3, 84% Co), 462 (×3, 100% O), 489 (×2, 100% O), 494 (99% Co), 533 (×3, 97% O), 537 (×3, 75% O), 541 (×2, 93% O), 607 (×3, 67% O), 630 (×3, 98% O), 659 (×3, 88% O), 698 (99% O), 720 (100% O). In a polar crystal these are the transverse frequencies.", "Each element's frequency in cm⁻¹, if one of its atoms moved in every primitive cell, all in step, with the other atoms held, as a root mean square over sites and directions: Zn 219, Co 391 and O 552. The root mean square of all the frequencies at Γ, with the three acoustic ones as zero, is 474 cm⁻¹."]}, "run_times": {"this_calculation": ["Our DFT code, LDA DFPT Γ-point phonons with their ground state (14 atoms, 7×7×7 k-mesh): 20 s on 16 vCPUs (AMD EPYC)."]}}